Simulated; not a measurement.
{"formula": "CaCr6S8", "space_group": "R-3", "property": "Bader charges", "method": {"name": "r²SCAN, with Bader's analysis of the density", "program": "our DFT code", "known_error": "In our tests on over 100 crystals, our DFT code's and VASP's mean charges of an element differed by 0.01 e in the median, and by about 0.3 e at most, in perchlorates, where our DFT code's match a calculation with all the electrons."}, "notes": ["Sites are numbered by element in the order of the structure's list, and are given only where an element's atoms differ by 0.05 e or more.", "A range is over the atoms of one site, which the magnetic order or its distortion makes unlike.", "A Bader charge is not an oxidation state: in a salt it's usually smaller, and in an alloy it also counts how the atoms share the space.", "Our own script averages the atoms' charges, and gives any maximum of the density on a bond between two like atoms of a non-metal or metalloid to those atoms.", "Electrons between the atoms, as in an electride, count as an atom's unless the density has a maximum there.", "The remaining notes are on the crystal's structure and ground state.", "r²SCAN can give a metal moments that are too large, or that the real one lacks, and can choose the wrong order.", "r²SCAN's large moments on Cr made several metals' volumes over 5% too large in our tests.", "r²SCAN puts the magnetic metals Cr, Fe and Co too low in energy beside many of their compounds, so this crystal's energy above the hull may be too high."], "caution": "The crystal's structure or ground state is in some doubt; see the notes after the results.", "structure": {"cell": {"a": 9.244, "c": 11.136}, "sites": [["Ca", "3a", 0, 0, 0], ["Cr", "18f", 0.0195, 0.1922, 0.3927], ["S", "6c", 0, 0, 0.2485], ["S", "18f", 0.0184, 0.3895, 0.2517]], "relaxed_in": "r²SCAN", "starting_structure": "a guess, made by putting other elements into another crystal's structure, and relaxing or resizing it with learned potentials"}, "values": {"mean_charges_e": {"Ca": 1.6, "Cr": 1.18, "S": -1.08}, "charges_of_unlike_sites_e": {"Cr": {"from": 1.12, "to": 1.22}, "S1": -1.04, "S2": -1.1}, "mean_basin_volumes_Å3": {"Ca": 14.7, "Cr": 10.5, "S": 24.6}}, "ground_state": {"method": "r²SCAN", "program": "our DFT code", "energy_above_hull_meV_per_atom": 58, "magnetic_order": "antiferromagnetic"}, "notes_on_the_results": {"notes": ["The remaining notes are on the crystal's structure and ground state.", "In its magnetic order, a distortion strains the crystal by up to 1.1% and shifts atoms by up to 0.06 Å, which is averaged out in the structure that is given.", "The ground state's bands, in r²SCAN, touch or overlap only slightly, and that functional can close a real gap."]}, "run_times": {"this_property": ["Our DFT code, r²SCAN single point with Bader charges (30 atoms, 210 k-points, spin-polarised): 4.3 min on 16 vCPUs (AMD EPYC)."]}}